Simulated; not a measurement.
{"formula": "Ni9IrPt2", "space_group": "P4/mmm", "property": "relaxed structure and formation energy", "method": {"name": "r²SCAN", "program": "dft", "known_error": "On magnetic metals in our tests, it missed measured formation enthalpies by 0.08 eV per atom and volumes by 2% on average. Its competing phases and elements may have used any of our builds. Put on one zero, their energies agreed within 0.13 meV per atom in nine of ten, but about one magnetic run in fifty ended in another state."}, "notes": ["A learned potential took the relaxation's first steps, and DFT finished it. No distortion of lower symmetry was looked for, except any that an order of spins or orbitals brings, so the crystal may be unstable against one.", "The values with spin–orbit coupling rest on a further run, with no atom moved and the spins started along c. All the others leave it out.", "The hull is built from a list of measured and predicted phases of these elements, in the same method. Most of those were relaxed by a learned potential and then loosely by DFT, which in a few left the potential's cell as it was.", "In our tests the cohesive energies of 22 transition metals missed by 0.4 eV per atom on average, and a compound carries its elements' errors in proportion.", "The states at the Fermi level are averaged over about 0.1 eV.", "A label such as Ni1 counts that element's sites, in the structure's order.", "The formation energy is relative to ferromagnetic fcc Ni, fcc Ir and fcc Pt.", "Our list of phases has no other structure of this formula, so none was compared.", "The magnetic orders were compared without spin–orbit coupling, which is strong on Ir, and can change which is lowest.", "r²SCAN can give a metal moments that are too large, or that the real one lacks, and can choose the wrong order."], "structure": {"cell": {"a": 3.615, "c": 10.853}, "sites": [["Ni", "1a", 0, 0, 0], ["Ni", "2e", 0, 0.5, 0.5], ["Ni", "2g", 0, 0, 0.3299], ["Ni", "4i", 0, 0.5, 0.1637], ["Ir", "1c", 0.5, 0.5, 0], ["Pt", "2h", 0.5, 0.5, 0.334]], "relaxed_in": "r²SCAN", "before_relaxation": {"source": "a calculated one from the Alexandria database", "space_group": "P4/mmm", "cell": {"a": 3.64, "c": 10.915}, "sites": [["Ni", "1a", 0, 0, 0], ["Ni", "2e", 0, 0.5, 0.5], ["Ni", "2g", 0, 0, 0.3318], ["Ni", "4i", 0, 0.5, 0.1636], ["Ir", "1c", 0.5, 0.5, 0], ["Pt", "2h", 0.5, 0.5, 0.333]]}}, "values": {"formation_energy_eV_per_atom": -0.051, "energy_above_hull_meV_per_atom": 12, "cohesive_energy_eV_per_atom": 5.08, "band_gap_eV": 0.0, "states_at_fermi_level_per_eV_per_atom": 1.2, "unenhanced_sommerfeld_coefficient_mJ_per_K2_per_mol_of_atoms": 2.84, "density_g_per_cm3": 13.0, "volume_Å3_per_atom": 11.82, "magnetic_order": "ferromagnetic", "kind_of_order_is_decided_in_this_method": true, "net_moment_μB_per_formula_unit": 9.29, "formation_energy_with_spin_orbit_eV_per_atom": -0.052, "band_gap_with_spin_orbit_eV": 0.0, "states_at_fermi_level_with_spin_orbit_per_eV_per_atom": 1.23, "dimensions_of_bonding": 3, "is_polar": false, "nearest_neighbours_Å": {"Ni–Ir": 2.53, "Ni–Ni": 2.53, "Ni–Pt": 2.55}, "neighbours": {"Ni1": "8 Ni at 2.53 Å and 4 Ir at 2.56 Å [cuboctahedron]", "Ni2": "4 Pt at 2.55 Å and 8 Ni (4 at 2.56 and 4 at 2.58 Å) [cuboctahedron]", "Ni3": "8 Ni (4 at 2.55 and 4 at 2.58 Å) and 4 Pt at 2.56 Å [cuboctahedron]", "Ni4": "8 Ni (2 at 2.53, 2 at 2.55 and 4 at 2.56 Å), 2 Ir at 2.53 Å and 2 Pt at 2.59 Å [cuboctahedron]", "Ir": "12 Ni (8 at 2.53 and 4 at 2.56 Å) [cuboctahedron]", "Pt": "12 Ni (4 at 2.55, 4 at 2.56 and 4 at 2.59 Å) [cuboctahedron]"}, "shortest_distances_of_other_pairs_Å": {"Pt–Pt": 3.6, "Ir–Ir": 3.62, "Ir–Pt": 3.63}, "lowest_mixture_of_other_formulas": [{"formula": "Ni3Pt", "space_group": "Pm-3m", "share_of_atoms": 0.667, "formation_energy_eV_per_atom": -0.09, "structure_is_from": "the Materials Project"}, {"formula": "NiIr", "space_group": "I4_1/amd", "share_of_atoms": 0.167, "formation_energy_eV_per_atom": -0.021, "structure_is_from": "Alexandria"}, {"formula": "Ni", "share_of_atoms": 0.167}], "energy_above_that_mixture_meV_per_atom": 12}, "run_times": {"relaxation_and_ground_state": ["The learned potential PET-OMat, first guess at the structure, which DFT may not use (12 atoms): 7 s on 4 vCPUs (AMD EPYC).", "r²SCAN single point, 27 runs (12 atoms): from 6 s (256 k-points, light settings) to 30 s (256 k-points, spin-polarised, light settings) on 4 vCPUs (AMD EPYC), summing to 7.8 min.", "r²SCAN single point, 16 runs (spin-polarised): from 13 s (12 atoms, 588 k-points) to 70 s (24 atoms, 128 k-points, light settings) on 16 vCPUs (Intel Xeon), summing to 10 min.", "r²SCAN relaxation, 3 runs (12 atoms, spin-polarised): from 11 s (256 k-points, 2 steps) to 19 s (588 k-points, 4 steps) on 16 vCPUs (Intel Xeon), summing to 43 s.", "r²SCAN single point with band energies (12 atoms, 588 k-points, bands at 170 k-points, spin-polarised): 29 s on 16 vCPUs (Intel Xeon).", "r²SCAN single point with density of states (12 atoms, 128 k-points, 1,024-point k-mesh for the density of states, spin-polarised): 14 s on 16 vCPUs (Intel Xeon).", "r²SCAN+SOC single point with density of states (12 atoms, 128 k-points, 1,024-point k-mesh for the density of states): 76 s on 16 vCPUs (Intel Xeon).", "Together these used 4.0 vCPU-hours."]}}